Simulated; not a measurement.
{"subject": "A step of wet etching: the Si–O bond of SiF₃–OSiH₃, attacked in water by H₃PO₄, with 6 further water molecules", "context": "The cluster is a free molecule that stands for one site of SiO₂, with no lattice to hold it. The etchant is met in hot phosphoric acid. Clusters and etchants are crossed systematically, so this needn't be a workable etch, and one step's rate isn't a film's etch rate.", "cluster_smiles": "F[Si:1](F)(F)[O:2][SiH3]", "etchant_smiles": "[OH:3]P(O)(O)=O", "numbered_atoms": "1 is the centre, 2 leaves it, and 3 or an atom like it attacks. Protons on N, O, S and halogens are free to move, so the names are of the starting forms.", "total_charge": 0, "method": {"search": "A learned potential (OrbMol-v2), with a correction for the solvent that we fitted to DFT, searched at random for the complexes, intermediates and saddles, with protons passing directly or by way of the other molecules. It kept only paths on which the named etchant breaks the named bond, though a water may bind the centre too, and which leave the cluster's other bonds whole. So an attack by another of the molecules, on another bond or on a capping group may be faster. Most of that search ran on a quicker network that we taught to copy the potential, which then refined the lowest. All structures are closed shells, so no path by way of radicals, or of the solid's own electrons and holes, was searched.", "structures_and_vibrations": "B3LYP-D4 in PySCF, in a C-PCM continuum of water with SMD's radii (but at least 2 Å for metals), then converged the lowest candidates, followed each saddle downhill to both its ends by relaxations in short steps, and gave the vibrations, by differences of its forces. Its basis is def2-SVP on H to F, and def2-TZVP on heavier atoms without the main groups' f functions, with diffuse functions on N, chalcogens and halogens. Every structure, vibration and energy here is from DFT or beyond. ", "energies": "Final energies are single points by PySCF, in the def2-TZVPD basis with density fitting, in SMD's continuum of water at 25 °C, with SMD18's radii for Br and I and at least 2 Å for each metal. Elements past Kr have def2's scalar-relativistic core potentials, and there is no other relativity, no spin–orbit coupling and no counterpoise correction. The second continuum is C-PCM, with 1.2 times the van der Waals radii (1.32 Å for H, and at least 2.4 Å for metals) and no surface tensions. The values in a vacuum are on the same structures. There most ions with two or more negative charges don't bind their last electrons, which only the basis holds in. CCSD(T) is a composite estimate of its basis limit in a vacuum, with ωB97M-V's solvation energy added: Hartree–Fock in quadruple zeta, MP2's correlation extrapolated from triple and quadruple zeta (both by PySCF), and Psi4's DLPNO-CCSD(T) less its local MP2 in triple zeta, with its normal cut-offs, but for a tight one on pairs and looser ones on triples. The bases are jun-cc-pV(n+d)Z for H, B to F and Al to Cl, cc-pwCVnZ for the d block, and aug-cc-pwCVnZ less its highest diffuse shell for the heavier p block, with core potentials from Cu on. The d block's outer cores and the heavier p block's d shells are correlated, and other cores are frozen. On 14 small reactions of ours, the local approximation was 0.014 eV (0.6% of their mean size) from canonical CCSD(T) on average, and at most 0.04 eV (3%), and bound every complex a little too weakly.", "charges_and_bond_orders": "Charges, Wiberg's bond orders (both in intrinsic atomic orbitals) and frontier levels are ωB97M-V's in SMD. Atoms are numbered by their lines in that point's own structure, and angles are in degrees.", "free_energies": "A free energy adds to each method's energy the zero-point and thermal terms of a rigid rotor and harmonic oscillator, with Grimme's free-rotor entropy for soft modes, at 1 mol/L. Each state is the lowest arrangement that was found for it, with no symmetry number or entropy of conformers, so values are for one bond. Changes of conformer and of hydrogen bonds, the moves of protons away from an intermediate's centre or within the reactants' and products' complexes, and a metal's uptake of water are all taken to be fast.", "barriers_and_rates": "The barrier is the largest rise in free energy along the path, from the separate reactants, their complex, or any intermediate that is reached before that rise's top. B3LYP-D4, with estimated thermal terms, judges which minima off the path are so reached. But where such a minimum seemed deep enough to raise the barrier, and its way in lay within about 30 kJ/mol of that top, ωB97M-V at 25 °C settles it for all methods. Every method's barrier is along the path that is lowest by ωB97M-V, which needn't be its own lowest. Rates are Eyring's, with no tunnelling or recrossing. The continuum is that of pure water at 25 °C at every temperature, which is a rough stand-in for a hot or concentrated bath, and its own entropy is counted in the energy. Bringing molecules together costs a gas's entropy here, so a barrier from the separate reactants probably grows too fast with temperature, by roughly 15 kJ/mol in 100 K, and these rates give no reliable activation energy."}, "known_errors": "These calculations missed their check against measurements, in every method. On 31 measured rates of molecules in water, ωB97M-V's barriers are 13 kJ/mol (17%) off on average, which is over a hundredfold in rate. It orders 49 of 53 clearly different pairs of molecules' rates rightly, but its differences are about as far off as the measured ones are large. Against 19 etch rates of Si, Ge and their compounds, each taken as one site's barrier, it's 27 kJ/mol (30%) off, and orders only 16 of 21 clear pairs rightly, so it doesn't predict selectivities. Its 22 activation energies are 30 kJ/mol (51%) too low on average. No molecule tested an oxidation, fluoride's attack on Si, or any bond of Si or Ge but Si–O, and nothing tested HfO₂, ZrO₂, a low-k film or any III–V compound but AlN. For Si–O bonds, ωB97M-V's barriers are 13 kJ/mol (19%) too high on average for four methylsiloxanes with H₃O⁺ and OH⁻, but 30 (30%) too low against six etch rates of silica. In our own tests, three new searches in place of the one, with an earlier and less thorough way of following them up, moved 102 barriers by 4 kJ/mol (6%) on average, 13 of them by over 10, and by at most 26. Converging and vibrating the structures again in a triple-zeta basis on every atom moved 21 smaller cases' barriers by 1.2 kJ/mol (1.4%) on average, and by at most 4. The forces leave out the grid's response. Adding it, on a finer grid, moved 34 structures' free energies by 0.3 kJ/mol on average (0.4% of a typical barrier), and by at most 3.", "separate_reactants": {"about": "The zero of every level is the cluster alone at 1 mol/L, and the etchant together with its waters at 1 mol/L, each in the continuum.", "cluster": {"centre": "Si2", "centre's_charge": 2.16, "centre's_neighbours": [{"atoms": "Si2–O5", "group": "O(Si), which leaves", "length_ang": 1.569, "bond_order": 0.81, "charge": -1.02, "hydrogen_bonds_accepted": 0}, {"atoms": "Si2–F1", "group": "F", "length_ang": 1.585, "bond_order": 0.66, "charge": -0.57, "hydrogen_bonds_accepted": 0, "angle_from_the_leaving_atom": 112}, {"atoms": "Si2–F3", "group": "F", "length_ang": 1.586, "bond_order": 0.66, "charge": -0.57, "hydrogen_bonds_accepted": 0, "angle_from_the_leaving_atom": 112}, {"atoms": "Si2–F4", "group": "F", "length_ang": 1.586, "bond_order": 0.66, "charge": -0.57, "hydrogen_bonds_accepted": 0, "angle_from_the_leaving_atom": 112}], "highest_filled_eV": -11.712, "lowest_empty_eV": 0.612}, "etchant_with_its_waters": {"molecules": "H₃PO₄ + 6 H₂O", "highest_filled_eV": -11.023}}, "mechanism": "associative: the centre takes a new group, and the bond breaks afterwards", "lowest_path_found": [{"point": "the reactants' complex", "molecules": "Si₂H₃OF₃ + H₂PO₄⁻ + H₃O⁺ + 5 H₂O", "free_energy_at_25_C_kJ_per_mol": {"PBE0-D3(BJ)": 39.6, "r²SCAN-D4": 30.5, "LC-ωPBE-D3(BJ)": 40.2, "ωB97M-V in C-PCM": 52.5}, "energy_without_thermal_terms_by_ωB97M-V_kJ_per_mol": -34.5, "centre": "Si2", "centre's_charge": 2.11, "centre's_neighbours": [{"atoms": "Si2–O5", "group": "O(Si), which leaves", "length_ang": 1.575, "bond_order": 0.8, "charge": -1.01, "hydrogen_bonds_accepted": 0}, {"atoms": "Si2–F1", "group": "F", "length_ang": 1.588, "bond_order": 0.65, "charge": -0.57, "hydrogen_bonds_accepted": 0, "angle_from_the_leaving_atom": 116}, {"atoms": "Si2–F3", "group": "F", "length_ang": 1.604, "bond_order": 0.63, "charge": -0.58, "hydrogen_bonds_accepted": 0, "angle_from_the_leaving_atom": 106}, {"atoms": "Si2–F4", "group": "F", "length_ang": 1.587, "bond_order": 0.66, "charge": -0.57, "hydrogen_bonds_accepted": 0, "angle_from_the_leaving_atom": 117}]}, {"point": "saddle 1", "what": "Between the two ends of its descents, Si2–O7 forms.", "unstable_mode_per_cm": "90i", "that_mode_mostly_changes": ["Si2–O7"], "free_energy_at_25_C_kJ_per_mol": {"ωB97M-V": 42.2, "PBE0-D3(BJ)": 47.4, "r²SCAN-D4": 37.7, "LC-ωPBE-D3(BJ)": 46.9, "ωB97M-V in C-PCM": 58.5}, "energy_without_thermal_terms_by_ωB97M-V_kJ_per_mol": -31.5, "centre": "Si2", "centre's_charge": 2.07, "centre's_neighbours": [{"atoms": "Si2–O5", "group": "O(Si), which leaves", "length_ang": 1.59, "bond_order": 0.77, "charge": -1.02, "hydrogen_bonds_accepted": 0}, {"atoms": "Si2–F1", "group": "F", "length_ang": 1.596, "bond_order": 0.64, "charge": -0.57, "hydrogen_bonds_accepted": 0, "angle_from_the_leaving_atom": 118}, {"atoms": "Si2–F3", "group": "F", "length_ang": 1.628, "bond_order": 0.6, "charge": -0.6, "hydrogen_bonds_accepted": 0, "angle_from_the_leaving_atom": 102}, {"atoms": "Si2–F4", "group": "F", "length_ang": 1.599, "bond_order": 0.64, "charge": -0.57, "hydrogen_bonds_accepted": 0, "angle_from_the_leaving_atom": 120}, {"atoms": "Si2–O7", "group": "O(P)", "length_ang": 2.297, "bond_order": 0.21, "charge": -0.98, "hydrogen_bonds_accepted": 2, "angle_from_the_leaving_atom": 85}]}, {"point": "intermediate 1", "what": "an adduct", "molecules": "Si₂H₅PO₅F₃⁻ + H₃O⁺ + 5 H₂O", "free_energy_at_25_C_kJ_per_mol": {"ωB97M-V": 10.1, "PBE0-D3(BJ)": 12.2, "r²SCAN-D4": 5.2, "LC-ωPBE-D3(BJ)": 9.3, "ωB97M-V in C-PCM": 27.7}, "energy_without_thermal_terms_by_ωB97M-V_kJ_per_mol": -65.1, "centre": "Si2", "centre's_charge": 2.01, "centre's_neighbours": [{"atoms": "Si2–O5", "group": "O(Si), which leaves", "length_ang": 1.658, "bond_order": 0.68, "charge": -1.01, "hydrogen_bonds_accepted": 1}, {"atoms": "Si2–F1", "group": "F", "length_ang": 1.646, "bond_order": 0.57, "charge": -0.58, "hydrogen_bonds_accepted": 1, "angle_from_the_leaving_atom": 118}, {"atoms": "Si2–F3", "group": "F", "length_ang": 1.693, "bond_order": 0.53, "charge": -0.63, "hydrogen_bonds_accepted": 0, "angle_from_the_leaving_atom": 92}, {"atoms": "Si2–F4", "group": "F", "length_ang": 1.633, "bond_order": 0.6, "charge": -0.59, "hydrogen_bonds_accepted": 0, "angle_from_the_leaving_atom": 122}, {"atoms": "Si2–O10", "group": "O(P)", "length_ang": 1.751, "bond_order": 0.53, "charge": -0.98, "hydrogen_bonds_accepted": 0, "angle_from_the_leaving_atom": 91}], "imaginary_modes_counted_as_real_per_cm": ["10i"]}, {"point": "saddle 2", "what": "Between the two ends of its descents, Si2–O14 forms.", "unstable_mode_per_cm": "86i", "that_mode_mostly_changes": ["Si2–O14"], "free_energy_at_25_C_kJ_per_mol": {"ωB97M-V": 24.8, "PBE0-D3(BJ)": 30.7, "r²SCAN-D4": 23.0, "LC-ωPBE-D3(BJ)": 26.9, "ωB97M-V in C-PCM": 37.7}, "energy_without_thermal_terms_by_ωB97M-V_kJ_per_mol": -45.7, "centre": "Si2", "centre's_charge": 2.0, "centre's_neighbours": [{"atoms": "Si2–O5", "group": "O(Si), which leaves", "length_ang": 1.675, "bond_order": 0.66, "charge": -1.01, "hydrogen_bonds_accepted": 1}, {"atoms": "Si2–F1", "group": "F", "length_ang": 1.654, "bond_order": 0.57, "charge": -0.58, "hydrogen_bonds_accepted": 1, "angle_from_the_leaving_atom": 141}, {"atoms": "Si2–F3", "group": "F", "length_ang": 1.684, "bond_order": 0.54, "charge": -0.62, "hydrogen_bonds_accepted": 0, "angle_from_the_leaving_atom": 91}, {"atoms": "Si2–F4", "group": "F", "length_ang": 1.624, "bond_order": 0.6, "charge": -0.6, "hydrogen_bonds_accepted": 0, "angle_from_the_leaving_atom": 111}, {"atoms": "Si2–O11", "group": "O(P)", "length_ang": 1.757, "bond_order": 0.53, "charge": -0.98, "hydrogen_bonds_accepted": 0, "angle_from_the_leaving_atom": 90}, {"atoms": "Si2–O14", "group": "OH₂", "length_ang": 3.16, "bond_order": 0, "charge": -0.72, "hydrogen_bonds_accepted": 1, "angle_from_the_leaving_atom": 76}]}, {"point": "intermediate 2", "what": "an adduct", "molecules": "Si₂H₈PO₆F₃ + 5 H₂O", "free_energy_at_25_C_kJ_per_mol": {"ωB97M-V": -0.5, "PBE0-D3(BJ)": 10.7, "r²SCAN-D4": -1.4, "LC-ωPBE-D3(BJ)": -2.0, "ωB97M-V in C-PCM": 11.7}, "energy_without_thermal_terms_by_ωB97M-V_kJ_per_mol": -71.4, "centre": "Si2", "centre's_charge": 1.93, "centre's_neighbours": [{"atoms": "Si2–O5", "group": "O(Si), which leaves", "length_ang": 1.746, "bond_order": 0.54, "charge": -1.0, "hydrogen_bonds_accepted": 1}, {"atoms": "Si2–F1", "group": "F", "length_ang": 1.694, "bond_order": 0.51, "charge": -0.61, "hydrogen_bonds_accepted": 1, "angle_from_the_leaving_atom": 175}, {"atoms": "Si2–F3", "group": "F", "length_ang": 1.701, "bond_order": 0.51, "charge": -0.6, "hydrogen_bonds_accepted": 1, "angle_from_the_leaving_atom": 93}, {"atoms": "Si2–F4", "group": "F", "length_ang": 1.683, "bond_order": 0.52, "charge": -0.62, "hydrogen_bonds_accepted": 0, "angle_from_the_leaving_atom": 92}, {"atoms": "Si2–O10", "group": "O(P)", "length_ang": 1.808, "bond_order": 0.47, "charge": -0.96, "hydrogen_bonds_accepted": 0, "angle_from_the_leaving_atom": 91}, {"atoms": "Si2–O16", "group": "OH₂", "length_ang": 1.855, "bond_order": 0.43, "charge": -0.71, "hydrogen_bonds_accepted": 0, "angle_from_the_leaving_atom": 89}]}, {"point": "saddle 3", "what": "Between the two ends of its descents, H22 moves from O7 to O5, H28 moves from O16 to O13 and H31 moves from O14 to O9.", "unstable_mode_per_cm": "672i", "that_mode_mostly_changes": ["O7–H22", "O5–H22"], "free_energy_at_25_C_kJ_per_mol": {"ωB97M-V": 20.8, "PBE0-D3(BJ)": 23.0, "r²SCAN-D4": 9.6, "LC-ωPBE-D3(BJ)": 15.1}, "energy_without_thermal_terms_by_ωB97M-V_kJ_per_mol": -44.9, "centre": "Si2", "centre's_charge": 1.93, "centre's_neighbours": [{"atoms": "Si2–O5", "group": "OH(Si), which leaves", "length_ang": 1.835, "bond_order": 0.45, "charge": -0.9, "hydrogen_bonds_accepted": 0}, {"atoms": "Si2–F1", "group": "F", "length_ang": 1.689, "bond_order": 0.52, "charge": -0.62, "hydrogen_bonds_accepted": 0, "angle_from_the_leaving_atom": 89}, {"atoms": "Si2–F3", "group": "F", "length_ang": 1.712, "bond_order": 0.5, "charge": -0.6, "hydrogen_bonds_accepted": 1, "angle_from_the_leaving_atom": 90}, {"atoms": "Si2–F4", "group": "F", "length_ang": 1.691, "bond_order": 0.51, "charge": -0.61, "hydrogen_bonds_accepted": 1, "angle_from_the_leaving_atom": 178}, {"atoms": "Si2–O10", "group": "O(P)", "length_ang": 1.806, "bond_order": 0.48, "charge": -0.98, "hydrogen_bonds_accepted": 0, "angle_from_the_leaving_atom": 90}, {"atoms": "Si2–O16", "group": "OH", "length_ang": 1.764, "bond_order": 0.54, "charge": -0.83, "hydrogen_bonds_accepted": 1, "angle_from_the_leaving_atom": 90}], "other_changing_bonds": [{"atoms": "O5–H22", "length_ang": 1.186, "bond_order": 0.43}, {"atoms": "O7–H22", "length_ang": 1.232, "bond_order": 0.39}, {"atoms": "O9–H31", "length_ang": 1.046, "bond_order": 0.62}, {"atoms": "O13–H28", "length_ang": 1.092, "bond_order": 0.55}, {"atoms": "O14–H31", "length_ang": 1.482, "bond_order": 0.21}, {"atoms": "O16–H28", "length_ang": 1.362, "bond_order": 0.29}]}, {"point": "intermediate 3", "what": "an adduct", "molecules": "Si₂H₇PO₆F₃⁻ + H₃O⁺ + 4 H₂O", "free_energy_at_25_C_kJ_per_mol": {"ωB97M-V": 19.3, "PBE0-D3(BJ)": 27.6, "r²SCAN-D4": 15.3, "LC-ωPBE-D3(BJ)": 16.6, "ωB97M-V in C-PCM": 36.3}, "energy_without_thermal_terms_by_ωB97M-V_kJ_per_mol": -61.5, "centre": "Si2", "centre's_charge": 1.94, "centre's_neighbours": [{"atoms": "Si2–O5", "group": "OH(Si), which leaves", "length_ang": 1.894, "bond_order": 0.39, "charge": -0.84, "hydrogen_bonds_accepted": 0}, {"atoms": "Si2–F1", "group": "F", "length_ang": 1.699, "bond_order": 0.51, "charge": -0.61, "hydrogen_bonds_accepted": 1, "angle_from_the_leaving_atom": 176}, {"atoms": "Si2–F3", "group": "F", "length_ang": 1.712, "bond_order": 0.49, "charge": -0.59, "hydrogen_bonds_accepted": 1, "angle_from_the_leaving_atom": 85}, {"atoms": "Si2–F4", "group": "F", "length_ang": 1.681, "bond_order": 0.53, "charge": -0.63, "hydrogen_bonds_accepted": 0, "angle_from_the_leaving_atom": 89}, {"atoms": "Si2–O10", "group": "O(P)", "length_ang": 1.752, "bond_order": 0.51, "charge": -0.97, "hydrogen_bonds_accepted": 0, "angle_from_the_leaving_atom": 89}, {"atoms": "Si2–O16", "group": "OH", "length_ang": 1.742, "bond_order": 0.56, "charge": -0.85, "hydrogen_bonds_accepted": 1, "angle_from_the_leaving_atom": 89}]}, {"point": "saddle 4", "what": "Between the two ends of its descents, Si2–O5 breaks.", "unstable_mode_per_cm": "38i", "that_mode_mostly_changes": ["Si2–O5"], "free_energy_at_25_C_kJ_per_mol": {"ωB97M-V": 42.0, "PBE0-D3(BJ)": 48.0, "r²SCAN-D4": 37.8, "LC-ωPBE-D3(BJ)": 42.9, "ωB97M-V in C-PCM": 58.3}, "energy_without_thermal_terms_by_ωB97M-V_kJ_per_mol": -35.0, "centre": "Si2", "centre's_charge": 1.99, "centre's_neighbours": [{"atoms": "Si2–O5", "group": "OH(Si), which leaves", "length_ang": 2.824, "bond_order": 0.07, "charge": -0.88, "hydrogen_bonds_accepted": 1}, {"atoms": "Si2–F1", "group": "F", "length_ang": 1.639, "bond_order": 0.57, "charge": -0.59, "hydrogen_bonds_accepted": 1, "angle_from_the_leaving_atom": 175}, {"atoms": "Si2–F3", "group": "F", "length_ang": 1.649, "bond_order": 0.58, "charge": -0.6, "hydrogen_bonds_accepted": 0, "angle_from_the_leaving_atom": 73}, {"atoms": "Si2–F4", "group": "F", "length_ang": 1.674, "bond_order": 0.55, "charge": -0.62, "hydrogen_bonds_accepted": 0, "angle_from_the_leaving_atom": 84}, {"atoms": "Si2–O10", "group": "O(P)", "length_ang": 1.743, "bond_order": 0.54, "charge": -0.98, "hydrogen_bonds_accepted": 0, "angle_from_the_leaving_atom": 84}, {"atoms": "Si2–O16", "group": "OH", "length_ang": 1.701, "bond_order": 0.64, "charge": -0.86, "hydrogen_bonds_accepted": 1, "angle_from_the_leaving_atom": 80}]}, {"point": "the products' complex", "molecules": "SiH₃PO₅F₃⁻ + SiH₄O + H₃O⁺ + 4 H₂O", "free_energy_at_25_C_kJ_per_mol": {"ωB97M-V": 29.1, "PBE0-D3(BJ)": 31.0, "r²SCAN-D4": 24.6, "LC-ωPBE-D3(BJ)": 29.1, "ωB97M-V in C-PCM": 53.5}, "energy_without_thermal_terms_by_ωB97M-V_kJ_per_mol": -44.9, "centre": "Si2", "centre's_charge": 2.0, "centre's_neighbours": [{"atoms": "Si2–O5", "group": "OH(Si), which leaves", "length_ang": 4.481, "bond_order": 0, "charge": -0.89, "hydrogen_bonds_accepted": 1}, {"atoms": "Si2–F1", "group": "F", "length_ang": 1.647, "bond_order": 0.58, "charge": -0.58, "hydrogen_bonds_accepted": 1}, {"atoms": "Si2–F3", "group": "F", "length_ang": 1.685, "bond_order": 0.53, "charge": -0.64, "hydrogen_bonds_accepted": 0}, {"atoms": "Si2–F4", "group": "F", "length_ang": 1.723, "bond_order": 0.47, "charge": -0.61, "hydrogen_bonds_accepted": 1}, {"atoms": "Si2–O10", "group": "O(P)", "length_ang": 1.682, "bond_order": 0.61, "charge": -0.98, "hydrogen_bonds_accepted": 0}, {"atoms": "Si2–O16", "group": "OH", "length_ang": 1.652, "bond_order": 0.75, "charge": -0.91, "hydrogen_bonds_accepted": 0}]}], "barrier": {"at_25_C_kJ_per_mol": {"ωB97M-V": 42.6, "PBE0-D3(BJ)": 48.0, "r²SCAN-D4": 39.2, "LC-ωPBE-D3(BJ)": 46.9, "ωB97M-V in C-PCM": 58.5}, "range_over_the_methods_kJ_per_mol": 19.3, "that_range_as_percent_of_ωB97M-V's_barrier": 45, "by_ωB97M-V_it_runs": "from intermediate 2 to saddle 4", "its_parts_by_ωB97M-V_kJ_per_mol": {"energy_in_a_vacuum": 40.2, "the_continuum": -3.8, "zero_point_energy": 3.3, "thermal_enthalpy": -3.2, "minus_T_times_entropy": 6.0}, "the_same_rise_by_the_structures'_B3LYP-D4_kJ_per_mol": 35.7}, "rates": [{"celsius": 25, "barrier_by_ωB97M-V_kJ_per_mol": 42.6, "log10_of_the_rate_per_second_with_1_mol_per_L_of_etchant": {"ωB97M-V": 5.3, "PBE0-D3(BJ)": 4.4, "r²SCAN-D4": 5.9, "LC-ωPBE-D3(BJ)": 4.6, "ωB97M-V in C-PCM": 2.5}}, {"celsius": 80, "barrier_by_ωB97M-V_kJ_per_mol": 54.4, "log10_of_the_rate_per_second_with_1_mol_per_L_of_etchant": {"ωB97M-V": 4.8, "PBE0-D3(BJ)": 3.9, "r²SCAN-D4": 5.4, "LC-ωPBE-D3(BJ)": 4.2, "ωB97M-V in C-PCM": 2.4}}, {"celsius": 160, "barrier_by_ωB97M-V_kJ_per_mol": 72.3, "log10_of_the_rate_per_second_with_1_mol_per_L_of_etchant": {"ωB97M-V": 4.2, "PBE0-D3(BJ)": 3.5, "r²SCAN-D4": 4.7, "LC-ωPBE-D3(BJ)": 4.0, "ωB97M-V in C-PCM": 2.3}}], "other_minima": [{"point": "intermediate 4", "what": "an adduct", "molecules": "Si₂H₈PO₆F₃ + 5 H₂O", "free_energy_at_25_C_kJ_per_mol": {"ωB97M-V": 13.9, "PBE0-D3(BJ)": 23.4, "r²SCAN-D4": 11.7, "LC-ωPBE-D3(BJ)": 11.5, "ωB97M-V in C-PCM": 27.8}, "energy_without_thermal_terms_by_ωB97M-V_kJ_per_mol": -63.6, "centre": "Si2", "centre's_charge": 1.95, "centre's_neighbours": [{"atoms": "Si2–O5", "group": "OH(Si), which leaves", "length_ang": 1.863, "bond_order": 0.42, "charge": -0.84, "hydrogen_bonds_accepted": 0}, {"atoms": "Si2–F1", "group": "F", "length_ang": 1.687, "bond_order": 0.52, "charge": -0.61, "hydrogen_bonds_accepted": 1, "angle_from_the_leaving_atom": 179}, {"atoms": "Si2–F3", "group": "F", "length_ang": 1.691, "bond_order": 0.51, "charge": -0.59, "hydrogen_bonds_accepted": 1, "angle_from_the_leaving_atom": 87}, {"atoms": "Si2–F4", "group": "F", "length_ang": 1.672, "bond_order": 0.54, "charge": -0.63, "hydrogen_bonds_accepted": 0, "angle_from_the_leaving_atom": 89}, {"atoms": "Si2–O10", "group": "O(P)", "length_ang": 1.731, "bond_order": 0.53, "charge": -0.98, "hydrogen_bonds_accepted": 0, "angle_from_the_leaving_atom": 90}, {"atoms": "Si2–O16", "group": "OH₂", "length_ang": 1.819, "bond_order": 0.46, "charge": -0.71, "hydrogen_bonds_accepted": 0, "angle_from_the_leaving_atom": 88}]}], "net_reaction": {"about": "That bond's reaction with the neutral reagent, between separate molecules in the continuum with no explicit water, each at 1 mol/L but for water, which is pure. Against eight measured equilibria, ωB97M-V's net reactions are 28 kJ/mol (109%) too favourable for the four in which HF replaces a borate's OH, and 6 (47%) off on average for the rest.", "smiles": "F[Si](F)(F)O[SiH3] + O=P(O)(O)O >> O=P(O)(O)O[Si](F)(F)F + O[SiH3]", "free_energy_at_25_C_kJ_per_mol": {"ωB97M-V": 25.9, "PBE0-D3(BJ)": 25.7, "r²SCAN-D4": 24.9, "LC-ωPBE-D3(BJ)": 26.6, "CCSD(T)": 26.6, "ωB97M-V in C-PCM": 27.4}, "energy_without_thermal_terms_by_ωB97M-V_kJ_per_mol": 24.5}, "other_saddles_or_held_points": {"about": "These are the structures' own B3LYP-D4 energies, with no thermal terms, above the reactants' complex. None is on the paths above.", "list": [{"between": ["intermediate 4", "intermediate 2"], "is_a_saddle": true, "energy_kJ_per_mol": -19.2, "changing_bonds_ang": ["O–H 1.18", "O–H 1.23"]}, {"between": ["the products' complex", "intermediate 4"], "is_a_saddle": true, "energy_kJ_per_mol": 13.9, "changing_bonds_ang": ["Si–O 2.88"]}, {"between": ["the products' complex", "intermediate 2"], "is_a_saddle": true, "energy_kJ_per_mol": 16.4, "changing_bonds_ang": ["Si–O 3.18"]}]}, "starts_in_the_search": 8914, "series": ["Si–OSiH₃, with OH or F on the centre, in which what changes is the number of F groups on the centre", "Si–OSiH₃, with F or OSiH₃ on the centre, in which what changes is the number of OSiH₃ groups on the centre", "SiF₃ bound to another Si through O, in which what changes is the group that leaves", "Si–OSiH₃, with F or CH₃ on the centre, in which what changes is the number of CH₃ groups on the centre", "SiF₃ bound to SiH₃ through a bridge, in which what changes is the bridge", "SiF₃–OSiH₃ with each etchant"], "structures_ang": {"the separate cluster": ["F -0.840 -1.371 2.127", "Si -1.008 -0.107 1.184", "F -0.867 1.173 2.108", "F -2.503 -0.129 0.655", "O 0.038 -0.112 0.014", "Si 1.081 0.096 -1.262", "H 1.416 1.532 -1.351", "H 0.395 -0.367 -2.486", "H 2.287 -0.714 -0.989"], "the reactants' complex": ["F 0.628 -1.953 2.450", "Si -0.802 -2.515 2.049", "F -1.011 -3.693 3.117", "F -1.951 -1.499 2.457", "O -0.907 -3.187 0.628", "Si -0.962 -3.530 -0.989", "O -0.376 -0.388 0.525", "P -1.410 0.332 -0.321", "O -2.181 1.411 0.543", "O -0.893 0.942 -1.599", "O -2.543 -0.754 -0.616", "O 1.136 -0.238 -2.918", "O 0.828 3.023 -1.142", "O -0.567 3.339 1.249", "O 1.940 -0.649 -0.508", "O 0.911 1.279 2.356", "O 2.731 1.636 0.294", "H -0.235 -4.807 -1.173", "H -2.374 -3.694 -1.393", "H -0.303 -2.463 -1.763", "H 1.008 -0.626 -0.070", "H -1.607 2.205 0.817", "H 0.931 3.617 -1.900", "H -3.221 -0.468 -1.251", "H 0.309 0.175 -2.551", "H 0.844 -1.053 -3.355", "H 0.209 2.305 -1.427", "H -0.001 2.761 1.808", "H -0.052 3.435 0.416", "H 1.735 -0.559 -1.507", "H 2.358 0.256 -0.216", "H 0.996 0.940 3.260", "H 0.418 0.595 1.846", "H 2.250 1.604 1.153", "H 2.165 2.219 -0.268"], "saddle 1": ["F -1.758 -3.195 -0.452", "Si -1.302 -2.713 0.999", "F -1.744 -4.052 1.813", "F 0.269 -2.819 1.278", "O -2.160 -1.588 1.723", "Si -2.675 -0.506 2.858", "O -0.472 -0.987 -0.269", "P -1.216 0.225 -0.809", "O -1.668 1.180 0.357", "O -0.465 0.998 -1.868", "O -2.597 -0.333 -1.374", "O 1.758 0.103 -2.747", "O 1.072 3.151 -1.011", "O 0.353 2.300 1.521", "O 1.265 -2.287 -1.939", "O 1.783 -0.048 1.126", "O 3.098 1.257 -0.920", "H -1.564 0.390 3.241", "H -3.813 0.254 2.301", "H -3.122 -1.270 4.047", "H 0.614 -1.916 -1.294", "H -0.901 1.642 0.852", "H 0.943 3.988 -1.481", "H -3.156 0.332 -1.813", "H 0.834 0.468 -2.475", "H 1.696 -0.889 -2.504", "H 0.444 2.504 -1.410", "H 0.942 1.512 1.563", "H 0.681 2.796 0.737", "H 2.395 0.537 -2.050", "H 1.958 -2.697 -1.400", "H 2.153 -0.666 1.773", "H 1.037 -0.518 0.689", "H 2.757 0.765 -0.134", "H 2.562 2.083 -0.927"], "intermediate 1": ["F -0.738 0.786 -2.562", "Si 0.064 -0.571 -2.088", "F -0.357 -1.296 -3.560", "F 1.638 -0.751 -2.485", "O -0.770 -1.710 -1.218", "Si -1.501 -3.141 -1.655", "O 2.692 -0.588 0.399", "P 1.695 0.611 0.305", "O 2.583 1.706 -0.377", "O 0.507 0.262 -0.613", "O 1.157 1.046 1.645", "O -1.316 1.707 1.451", "O -1.968 -0.731 1.178", "O 0.086 -1.176 2.968", "O 1.707 -2.725 1.428", "O -1.250 2.923 -0.852", "O 1.332 3.932 -0.745", "H -2.674 -2.893 -2.524", "H -1.947 -3.765 -0.389", "H -0.536 -4.031 -2.337", "H 2.306 -1.459 0.780", "H 2.114 2.604 -0.512", "H -1.537 -1.032 0.349", "H -0.315 1.539 1.593", "H -1.378 2.206 0.570", "H -1.686 0.747 1.294", "H -1.366 -1.048 1.891", "H 0.515 -0.333 2.695", "H 0.070 -1.177 3.937", "H 1.171 -3.222 0.791", "H 1.062 -2.317 2.057", "H -1.997 3.475 -1.133", "H -1.159 2.218 -1.524", "H 1.417 4.526 0.017", "H 0.379 3.679 -0.774"], "saddle 2": ["F -0.639 -0.546 2.163", "Si -1.879 0.028 1.232", "F -2.932 -0.810 2.244", "F -2.303 1.493 1.790", "O -2.798 -0.397 -0.102", "Si -4.140 -1.366 -0.274", "O 0.043 2.746 -1.048", "P -0.455 1.274 -1.220", "O -1.895 1.465 -1.844", "O 0.451 0.461 -2.097", "O -0.617 0.639 0.174", "O 1.955 0.587 1.986", "O 2.228 2.775 0.347", "O -0.684 -2.760 0.347", "O 3.172 -0.938 0.028", "O 3.202 1.151 -1.770", "O 1.177 -1.844 -1.215", "H -3.864 -2.745 0.187", "H -4.437 -1.376 -1.725", "H -5.298 -0.805 0.459", "H 0.906 2.827 -0.511", "H -2.513 0.803 -1.448", "H 2.286 0.927 -2.039", "H 1.041 0.248 2.054", "H 2.299 0.599 2.893", "H 2.457 3.587 0.825", "H 2.134 2.062 1.028", "H -0.360 -2.925 1.247", "H -1.055 -3.606 0.051", "H 2.007 -1.548 -0.644", "H 2.800 -0.464 0.809", "H 3.355 -0.209 -0.618", "H 3.066 1.856 -1.105", "H 0.463 -2.216 -0.594", "H 0.824 -0.973 -1.609"], "intermediate 2": ["F -0.698 -2.111 -0.878", "Si 0.727 -1.205 -0.746", "F 1.341 -2.275 0.424", "F 1.436 -2.085 -1.992", "O 2.114 -0.148 -0.641", "Si 3.572 -0.252 -1.411", "O 1.398 1.699 0.948", "P 0.111 0.956 1.425", "O -1.040 1.974 1.339", "O -0.107 -0.272 0.560", "O 0.239 0.528 2.914", "O 1.453 -1.714 3.093", "O -2.582 0.457 -1.922", "O -3.314 0.990 1.676", "O 0.979 2.401 -2.095", "O -0.011 -0.042 -1.988", "O -3.094 -1.265 0.172", "H 4.397 0.862 -0.881", "H 3.430 -0.087 -2.878", "H 4.251 -1.537 -1.122", "H -3.484 0.782 2.608", "H 1.880 1.078 0.291", "H -3.273 0.117 1.207", "H 0.953 -2.382 3.588", "H 1.433 -2.013 2.156", "H -2.703 1.374 -1.630", "H -2.936 -0.096 -1.187", "H -1.011 0.111 -1.953", "H 0.724 -0.375 3.054", "H 1.063 2.696 -1.173", "H -2.007 1.587 1.516", "H 0.350 3.020 -2.499", "H 0.403 0.874 -2.039", "H -2.232 -1.681 -0.042", "H -3.760 -1.966 0.110"], "saddle 3": ["F 1.645 -2.271 -1.896", "Si 0.822 -1.322 -0.768", "F 1.425 -2.334 0.474", "F -0.591 -2.245 -0.871", "O 2.315 -0.266 -0.626", "Si 3.856 -0.592 -1.199", "O 1.649 1.533 0.815", "P 0.362 0.907 1.342", "O -0.783 1.961 1.286", "O 0.017 -0.330 0.510", "O 0.455 0.499 2.848", "O 1.651 -1.764 3.103", "O -2.073 0.661 -2.063", "O -3.059 0.950 1.705", "O -1.792 3.055 -1.097", "O 0.199 -0.265 -2.035", "O -2.977 -1.014 -0.220", "H 4.708 0.488 -0.650", "H 3.878 -0.545 -2.677", "H 4.326 -1.905 -0.712", "H -3.099 0.210 1.051", "H 2.115 0.690 0.047", "H -3.781 1.552 1.464", "H 1.149 -2.408 3.627", "H 1.587 -2.075 2.172", "H -2.008 1.611 -1.704", "H -2.568 0.106 -1.390", "H -1.058 0.258 -2.061", "H 0.928 -0.396 3.017", "H -1.296 2.852 -0.277", "H -1.736 1.584 1.494", "H -1.190 3.589 -1.639", "H 0.834 0.389 -2.360", "H -2.177 -1.576 -0.302", "H -3.735 -1.590 -0.405"], "intermediate 3": ["F -0.615 -2.455 -0.845", "Si 0.464 -1.168 -1.105", "F 1.713 -2.010 -0.291", "F 0.993 -1.818 -2.563", "O 1.746 0.213 -1.298", "Si 3.415 0.092 -1.037", "O -0.430 1.994 1.055", "P -0.206 0.584 1.510", "O -1.420 0.068 2.385", "O -0.039 -0.464 0.419", "O 1.057 0.554 2.444", "O 0.776 2.552 -1.289", "O -2.998 0.139 -1.001", "O -2.674 -1.734 0.853", "O -2.885 2.466 0.049", "O -0.703 -0.164 -1.921", "O 2.083 -1.834 2.419", "H 3.958 1.386 -1.506", "H 3.943 -1.024 -1.842", "H 3.708 -0.088 0.399", "H -1.957 -0.638 1.924", "H 0.320 2.491 -0.409", "H -3.311 -2.411 1.130", "H 1.357 1.177 -1.357", "H 1.465 3.226 -1.183", "H -3.523 2.617 0.763", "H -3.054 -0.546 -0.272", "H -2.029 0.017 -1.418", "H 1.489 -0.364 2.518", "H -1.999 2.385 0.491", "H -1.962 -2.192 0.356", "H -3.019 1.070 -0.560", "H -0.706 -0.277 -2.882", "H 2.010 -1.992 1.454", "H 3.033 -1.855 2.611"], "saddle 4": ["F -0.163 -2.929 -0.178", "Si 0.863 -1.665 -0.373", "F 2.012 -1.975 0.769", "F 1.874 -2.370 -1.507", "O 2.714 0.465 -0.481", "Si 4.194 0.040 -1.114", "O -0.288 1.868 0.878", "P 0.218 0.653 1.597", "O -0.469 0.421 2.979", "O 0.043 -0.639 0.773", "O 1.739 0.798 1.993", "O 1.191 2.430 -1.362", "O -2.373 -0.300 -1.430", "O -2.885 -0.407 2.714", "O -2.820 -2.057 0.464", "O 0.166 -0.715 -1.600", "O -2.682 1.923 -0.283", "H 5.129 1.190 -1.035", "H 4.058 -0.369 -2.533", "H 4.706 -1.080 -0.298", "H -2.894 -1.005 1.929", "H 0.593 2.348 -0.579", "H -3.479 0.325 2.483", "H 2.215 1.227 -0.907", "H 1.603 3.304 -1.279", "H -2.530 0.639 -1.000", "H -2.654 -0.985 -0.742", "H -1.362 -0.423 -1.539", "H 2.316 0.724 1.182", "H -3.538 -2.702 0.366", "H -1.447 0.115 2.906", "H -1.990 -2.570 0.412", "H 0.460 -0.942 -2.494", "H -2.718 2.678 -0.891", "H -1.802 1.986 0.181"], "the products' complex": ["F -0.791 -3.007 0.141", "Si 0.453 -2.024 -0.304", "F 1.223 -2.364 1.156", "F -0.400 -1.701 -1.767", "O 3.485 1.255 0.063", "Si 4.291 0.237 -0.977", "O -0.077 1.950 0.785", "P 0.337 0.599 1.281", "O -0.539 0.048 2.443", "O 0.268 -0.396 0.076", "O 1.777 0.561 1.890", "O 1.846 3.134 -0.785", "O -2.679 -0.431 -1.562", "O -3.041 0.172 1.966", "O -3.423 -2.045 0.313", "O 1.721 -2.568 -1.211", "O -2.515 1.781 -0.338", "H 3.496 0.024 -2.210", "H 4.481 -1.039 -0.253", "H 5.611 0.809 -1.341", "H -1.561 0.090 2.277", "H 1.089 2.817 -0.235", "H -3.271 -0.661 1.497", "H 2.958 2.026 -0.311", "H 2.046 4.025 -0.459", "H -2.578 0.501 -1.107", "H -3.088 -1.058 -0.869", "H -1.772 -0.807 -1.735", "H 2.505 0.802 1.226", "H -4.192 -2.630 0.224", "H -3.082 0.854 1.264", "H -2.636 -2.623 0.354", "H 2.480 -2.871 -0.692", "H -2.822 2.575 -0.801", "H -1.598 1.967 0.000"], "intermediate 4": ["F -0.593 -2.439 -0.852", "Si 0.504 -1.176 -1.072", "F 1.733 -1.996 -0.249", "F 1.014 -1.796 -2.538", "O 1.713 0.225 -1.292", "Si 3.396 0.145 -1.083", "O -0.413 2.002 1.102", "P -0.204 0.580 1.517", "O -1.408 0.045 2.389", "O -0.082 -0.432 0.377", "O 1.080 0.503 2.415", "O 0.711 2.521 -1.282", "O -2.991 0.160 -1.064", "O -2.655 -1.770 0.926", "O -2.866 2.603 0.071", "O -0.711 -0.173 -1.981", "O 2.018 -1.914 2.485", "H 3.887 1.449 -1.575", "H 3.918 -0.966 -1.899", "H 3.728 -0.024 0.345", "H -1.940 -0.674 1.928", "H 0.280 2.483 -0.386", "H -3.225 -2.475 1.269", "H 1.301 1.197 -1.342", "H 1.392 3.210 -1.220", "H -3.501 2.758 0.786", "H -3.072 -0.494 -0.336", "H -1.696 -0.022 -1.584", "H 1.468 -0.432 2.521", "H -1.997 2.457 0.519", "H -1.950 -2.207 0.403", "H -3.019 1.056 -0.630", "H -0.777 -0.362 -2.931", "H 2.007 -2.077 1.519", "H 2.952 -1.966 2.744"]}, "run_times": ["search by a learned potential (OrbMol-v2) plus a model of solvation (35 atoms): 1,120 s on 32 vCPUs (AMD EPYC).", "convergence of saddles, with the descents to their ends, by B3LYP-D4 in C-PCM water, in PySCF, 7 runs (35 atoms): 661 to 1,423 s each on 16 vCPUs (AMD EPYC, Intel Xeon).", "relaxation of the lowest candidates by B3LYP-D4 in C-PCM water, in PySCF, 9 runs (35 atoms): 61 to 1,376 s each on 16 vCPUs (AMD EPYC, Intel Xeon).", "vibrations by B3LYP-D4 in C-PCM water, in PySCF, 11 runs (35 atoms): 1,351 to 2,845 s each on 32 vCPUs (AMD EPYC, Intel Xeon).", "def2-TZVPD single points in PySCF, in four functionals in SMD water, and in ωB97M-V also in C-PCM and a vacuum, 14 runs (35 atoms): 1,289 to 1,765 s each on 8 vCPUs (AMD EPYC, Intel Xeon).", "search by a learned potential (OrbMol-v2) plus a model of solvation, 3 runs (6 to 9 atoms): 18 to 175 s each on 4 vCPUs (AMD EPYC).", "relaxation of the lowest candidates by B3LYP-D4 in C-PCM water, in PySCF, 4 runs (6 to 11 atoms): 17 to 437 s each on 4 vCPUs (AMD EPYC).", "vibrations by B3LYP-D4 in C-PCM water, in PySCF, 3 runs (6 to 9 atoms): 21 to 130 s each on 4 vCPUs (AMD EPYC).", "search by a learned potential (OrbMol-v2) plus a model of solvation, 4 runs (11 to 26 atoms): 78 to 1,265 s each on 16 vCPUs (AMD EPYC, Intel Xeon).", "relaxation of the lowest candidates by B3LYP-D4 in C-PCM water, in PySCF, 2 runs (26 atoms): 303 to 778 s each on 8 vCPUs (AMD EPYC).", "vibrations by B3LYP-D4 in C-PCM water, in PySCF, 3 runs (11 to 26 atoms): 85 to 778 s each on 16 vCPUs (AMD EPYC, Intel Xeon).", "def2-TZVPD single points in PySCF, in four functionals in SMD water, and in ωB97M-V also in C-PCM and a vacuum, 6 runs (6 to 26 atoms): 39 to 909 s each on 4 vCPUs (AMD EPYC)."]}